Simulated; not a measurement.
{"formula": "Ti2O", "space_group": "P-3m1", "property": "electric field gradients and quadrupole couplings", "method": {"name": "r²SCAN", "program": "dft", "known_error": "In our tests on 74 crystals, 83 quadrupole couplings of various elements lay typically 10% from the measured ones, and within 25% four times in five, though small ones can be far off."}, "notes": ["The gradients are for atoms at rest. Vzz is the tensor's principal value of largest size. A coupling is the size of eQVzz/h, for the isotope's tabulated quadrupole moment Q (Stone, IAEA, INDC(NDS)-0833, 2021).", "The remaining notes are on the crystal's structure and ground state.", "A real form can lie above another if it is made at high pressure or temperature. DFT can also misrank two forms, as r²SCAN puts rutile above anatase, and hcp Co above bcc."], "caution": "Some of these results are doubtful; see the notes after them.", "values": {"sites": {"Ti": {"Vzz_1e21_V_per_m2": -0.63, "asymmetry": 0.0, "Vzz_axis": "along c", "isotope": "49Ti", "quadrupole_coupling_size_MHz": 3.76, "highest_NQR_line_MHz": 0.805}, "O": {"Vzz_1e21_V_per_m2": -0.94, "asymmetry": 0.0, "isotope": "17O", "quadrupole_coupling_size_MHz": 0.581, "highest_NQR_line_MHz": 0.174}}}, "structure": {"cell": {"a": 2.952, "c": 4.813}, "sites": [["Ti", "2d", "1/3", "2/3", 0.2688], ["O", "1a", 0, 0, 0]], "relaxed_in": "r²SCAN", "starting_structure": "a calculated one from the Materials Project"}, "ground_state": {"method": "r²SCAN", "program": "dft", "energy_above_hull_meV_per_atom": 6, "magnetic_order": "none"}, "notes_on_the_results": {"notes": ["At O, a coarser mesh of k-points may change the gradient by up to a quarter, or by 0.04 × 10²¹ V/m² where it is small.", "The remaining notes are on the crystal's structure and ground state.", "The crystal lies 6 meV per atom above another structure of this formula, one built by analogy with a form of Ti₆O₂N, in space group Pnnm."]}, "run_times": {"this_property": ["r²SCAN single point with electric field gradients (3 atoms, 33,212 k-points): 15 s on 16 vCPUs (AMD EPYC).", "r²SCAN single point with electric field gradients (3 atoms, 12,150 k-points): 20 s on 4 vCPUs (Intel Xeon).", "Together these used 5.3 vCPU-minutes."]}}